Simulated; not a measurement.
{"material": "amorphous Ge₀.₇Al₀.₃O₁.₈₅ on GaN", "family": "amorphous insulators on GaN and silicon carbide", "design": {"channel": "GaN", "host": "Ge", "guest": "Al", "share": 0.3, "nitrogen": 0}, "what": "one periodic stack of amorphous Ge₀.₇Al₀.₃O₁.₈₅ and GaN(0001), with two interfaces", "formula": "Al12Ga120Ge28H18N120O83", "method": "Quenched from the melt with the learned potential PET-MAD, and partly relaxed in r²SCAN with the channel's inner planes held. The barriers use this stack's line-up, HSE06 edges for the channel, and dielectric-dependent PBE0 edges for the vibrating glass. The channel is two mirrored halves, whose backs are capped with hydrogen and face each other across a gap.", "check_against_measurements": {"summary": "Barriers for holes were compared with 18 photoemission values from three groups, mostly of simple oxides on GaN. A change of insulator within one group's values was 0.63 eV off, against 1.03 eV for predicting no change, but among the metal oxides alone it was hardly better than predicting no change. Barriers for electrons failed the same check (1.6 eV off, no better than no change), and oxynitrides, the interface's own dipole and the other properties are unchecked.", "properties": {"barrier for holes": {"bar": "missed, with an error in a change of 0.63 eV, where 0.5 was allowed and predicting no change gives 1.03", "least_change_taken_as_resolved": "0.65 eV"}}, "failed": {"barrier for electrons": "an error in a change of 1.63 eV, against a bar of 0.50 and 1.60 for predicting no change"}}, "known_limit": "Against 12 measured cases on GaN and SiC, ten of this method's conduction edges were within about 0.8 eV, as often high as low. MgO's was about 3 eV too low, and that of an oxide of Al and Ti 1.5 eV too high. So a change in the barrier for electrons between insulators was no better than predicting none.", "caveats": ["By our own rule, a cell is partly crystallised if its cations' strongest Bragg peak is over half a perfect crystal's. Glassy ones have 0.15 to 0.4 of it, and some lie between.", "The hybrid's gaps of these glasses can miss those of real films by about 2 eV either way. Silica's is 9.9 eV against a measured 8.9 (Afanas'ev and Stesmans, 2000), and MgO's barriers on GaN are 2.3 eV for holes and 0.1 for electrons, against a measured 1.2 and 2.8 (Supardan and colleagues, 2019)."], "quench_ps": 13.8, "partly_crystallised": false, "strongest_bragg_peak_of_the_cations": 0.204, "barriers_ev": {"electrons": 1.072, "holes": 2.533}, "r2scan_gap_at_one_k_point_ev": 2.043, "largest_force_left_ev_angstrom": 0.073, "structure_from_learned_potential": {"lattice_angstrom": [[9.567, 5.524, 0.0], [-9.567, 5.524, 0.0], [0.0, 0.0, 47.818]], "sites_fractional": [["Ga", 0.9999, 0.5019, 0.5848], ["Ga", 0.1711, 0.8343, 0.5864], ["Ga", 0.0109, 0.0068, 0.5899], ["Ga", 0.1634, 0.3328, 0.5837], ["Ga", 0.3333, 0.6639, 0.5853], ["Ga", 0.3421, 0.1772, 0.5868], ["Ga", 0.5083, 0.5071, 0.5844], ["Ga", 0.6738, 0.8389, 0.587], ["Ga", 0.4992, 0.9929, 0.5874], ["Ga", 0.6698, 0.3325, 0.5856], ["Ga", 0.8369, 0.6685, 0.5876], ["Ga", 0.8337, 0.1707, 0.585], ["N", 0.1698, 0.6694, 0.5721], ["N", 0.3362, 0.0049, 0.575], ["N", 0.1725, 0.1695, 0.5732], ["N", 0.3346, 0.4984, 0.5731], ["N", 0.5028, 0.8288, 0.5727], ["N", 0.5045, 0.3373, 0.5718], ["N", 0.6761, 0.6751, 0.5727], ["N", 0.8444, 0.0073, 0.5741], ["N", 0.6617, 0.1607, 0.5729], ["N", 0.8334, 0.5015, 0.5724], ["N", 0.0058, 0.8391, 0.5745], ["N", 0.0013, 0.3373, 0.5715], ["Ga", 0.167, 0.6671, 0.5319], ["Ga", 0.3339, 0.0009, 0.5331], ["Ga", 0.167, 0.1658, 0.5325], ["Ga", 0.3337, 0.5, 0.5321], ["Ga", 0.501, 0.8329, 0.5324], ["Ga", 0.5004, 0.3334, 0.5319], ["Ga", 0.6689, 0.6685, 0.5324], ["Ga", 0.8356, 0.0009, 0.5331], ["Ga", 0.6655, 0.1656, 0.5324], ["Ga", 0.8329, 0.5005, 0.5322], ["Ga", 0.0005, 0.8345, 0.5333], ["Ga", 0.9998, 0.3339, 0.5314], ["N", 0.0, 0.5, 0.5191], ["N", 0.1667, 0.8333, 0.5191], ["N", 0.0, 0.0, 0.5191], ["N", 0.1667, 0.3333, 0.5191], ["N", 0.3333, 0.6667, 0.5191], ["N", 0.3333, 0.1667, 0.5191], ["N", 0.5, 0.5, 0.5191], ["N", 0.6667, 0.8333, 0.5191], ["N", 0.5, 0.0, 0.5191], ["N", 0.6667, 0.3333, 0.5191], ["N", 0.8333, 0.6667, 0.5191], ["N", 0.8333, 0.1667, 0.5191], ["Ga", 0.0, 0.5, 0.4781], ["Ga", 0.1667, 0.8333, 0.4781], ["Ga", 0.0, 0.0, 0.4781], ["Ga", 0.1667, 0.3333, 0.4781], ["Ga", 0.3333, 0.6667, 0.4781], ["Ga", 0.3333, 0.1667, 0.4781], ["Ga", 0.5, 0.5, 0.4781], ["Ga", 0.6667, 0.8333, 0.4781], ["Ga", 0.5, 0.0, 0.4781], ["Ga", 0.6667, 0.3333, 0.4781], ["Ga", 0.8333, 0.6667, 0.4781], ["Ga", 0.8333, 0.1667, 0.4781], ["N", 0.1667, 0.6667, 0.4647], ["N", 0.3333, 1.0, 0.4647], ["N", 0.1667, 0.1667, 0.4647], ["N", 0.3333, 0.5, 0.4647], ["N", 0.5, 0.8333, 0.4647], ["N", 0.5, 0.3333, 0.4647], ["N", 0.6667, 0.6667, 0.4647], ["N", 0.8333, 1.0, 0.4647], ["N", 0.6667, 0.1667, 0.4647], ["N", 0.8333, 0.5, 0.4647], ["N", 0.0, 0.8333, 0.4647], ["N", 1.0, 0.3333, 0.4647], ["Ga", 0.1667, 0.6667, 0.4238], ["Ga", 0.3333, 1.0, 0.4238], ["Ga", 0.1667, 0.1667, 0.4238], ["Ga", 0.3333, 0.5, 0.4238], ["Ga", 0.5, 0.8333, 0.4238], ["Ga", 0.5, 0.3333, 0.4238], ["Ga", 0.6667, 0.6667, 0.4238], ["Ga", 0.8333, 1.0, 0.4238], ["Ga", 0.6667, 0.1667, 0.4238], ["Ga", 0.8333, 0.5, 0.4238], ["Ga", 0.0, 0.8333, 0.4238], ["Ga", 1.0, 0.3333, 0.4238], ["N", 0.0, 0.5, 0.4104], ["N", 0.1667, 0.8333, 0.4104], ["N", 0.0, 0.0, 0.4104], ["N", 0.1667, 0.3333, 0.4104], ["N", 0.3333, 0.6667, 0.4104], ["N", 0.3333, 0.1667, 0.4104], ["N", 0.5, 0.5, 0.4104], ["N", 0.6667, 0.8333, 0.4104], ["N", 0.5, 0.0, 0.4104], ["N", 0.6667, 0.3333, 0.4104], ["N", 0.8333, 0.6667, 0.4104], ["N", 0.8333, 0.1667, 0.4104], ["Ga", 0.0, 0.5, 0.3695], ["Ga", 0.1667, 0.8333, 0.3695], ["Ga", 0.0, 0.0, 0.3695], ["Ga", 0.1667, 0.3333, 0.3695], ["Ga", 0.3333, 0.6667, 0.3695], ["Ga", 0.3333, 0.1667, 0.3695], ["Ga", 0.5, 0.5, 0.3695], ["Ga", 0.6667, 0.8333, 0.3695], ["Ga", 0.5, 0.0, 0.3695], ["Ga", 0.6667, 0.3333, 0.3695], ["Ga", 0.8333, 0.6667, 0.3695], ["Ga", 0.8333, 0.1667, 0.3695], ["N", 0.1667, 0.6667, 0.3561], ["N", 0.3333, 1.0, 0.3561], ["N", 0.1667, 0.1667, 0.3561], ["N", 0.3333, 0.5, 0.3561], ["N", 0.5, 0.8333, 0.3561], ["N", 0.5, 0.3333, 0.3561], ["N", 0.6667, 0.6667, 0.3561], ["N", 0.8333, 1.0, 0.3561], ["N", 0.6667, 0.1667, 0.3561], ["N", 0.8333, 0.5, 0.3561], ["N", 0.0, 0.8333, 0.3561], ["N", 1.0, 0.3333, 0.3561], ["H", 0.3333, 1.0, 0.3348], ["H", 0.1667, 0.1667, 0.3348], ["H", 0.3333, 0.5, 0.3348], ["H", 0.5, 0.8333, 0.3348], ["H", 0.6667, 0.6667, 0.3348], ["H", 0.6667, 0.1667, 0.3348], ["H", 0.8333, 0.5, 0.3348], ["H", 0.0, 0.8333, 0.3348], ["H", 1.0, 0.3333, 0.3348], ["Ga", 0.0009, 0.4998, 0.9998], ["Ga", 0.1633, 0.8391, 0.9974], ["Ga", 0.9814, 0.987, 0.9994], ["Ga", 0.1646, 0.3317, 0.9984], ["Ga", 0.3309, 0.6671, 1.0], ["Ga", 0.3279, 0.1717, 0.0005], ["Ga", 0.5095, 0.4902, 0.9977], ["Ga", 0.6577, 0.8352, 0.0028], ["Ga", 0.4973, 0.0075, 0.0003], ["Ga", 0.6671, 0.3533, 0.0008], ["Ga", 0.8131, 0.6503, 0.9999], ["Ga", 0.8312, 0.1695, 0.0008], ["N", 0.165, 0.6711, 0.012], ["N", 0.3286, 0.0043, 0.013], ["N", 0.1515, 0.1576, 0.0118], ["N", 0.3363, 0.4976, 0.0105], ["N", 0.4931, 0.8374, 0.0145], ["N", 0.4938, 0.3267, 0.0161], ["N", 0.6591, 0.6708, 0.0141], ["N", 0.8251, 0.0009, 0.0144], ["N", 0.6662, 0.1777, 0.012], ["N", 0.8411, 0.5025, 0.015], ["N", 0.9895, 0.8234, 0.0121], ["N", 0.0032, 0.3347, 0.0137], ["Ga", 0.1661, 0.6678, 0.0533], ["Ga", 0.3326, 0.0006, 0.0538], ["Ga", 0.1643, 0.1654, 0.0535], ["Ga", 0.3346, 0.4995, 0.0528], ["Ga", 0.4989, 0.8337, 0.0547], ["Ga", 0.4995, 0.3328, 0.0553], ["Ga", 0.6658, 0.6666, 0.0544], ["Ga", 0.8329, 0.0003, 0.0547], ["Ga", 0.6666, 0.1687, 0.0536], ["Ga", 0.8347, 0.5004, 0.0548], ["Ga", 0.9988, 0.8313, 0.0532], ["Ga", 0.001, 0.3339, 0.0541], ["N", 0.0, 0.5, 0.0677], ["N", 0.1667, 0.8333, 0.0677], ["N", 0.0, 0.0, 0.0677], ["N", 0.1667, 0.3333, 0.0677], ["N", 0.3333, 0.6667, 0.0677], ["N", 0.3333, 0.1667, 0.0677], ["N", 0.5, 0.5, 0.0677], ["N", 0.6667, 0.8333, 0.0677], ["N", 0.5, 0.0, 0.0677], ["N", 0.6667, 0.3333, 0.0677], ["N", 0.8333, 0.6667, 0.0677], ["N", 0.8333, 0.1667, 0.0677], ["Ga", 0.0, 0.5, 0.1086], ["Ga", 0.1667, 0.8333, 0.1086], ["Ga", 0.0, 0.0, 0.1086], ["Ga", 0.1667, 0.3333, 0.1086], ["Ga", 0.3333, 0.6667, 0.1086], ["Ga", 0.3333, 0.1667, 0.1086], ["Ga", 0.5, 0.5, 0.1086], ["Ga", 0.6667, 0.8333, 0.1086], ["Ga", 0.5, 0.0, 0.1086], ["Ga", 0.6667, 0.3333, 0.1086], ["Ga", 0.8333, 0.6667, 0.1086], ["Ga", 0.8333, 0.1667, 0.1086], ["N", 0.1667, 0.6667, 0.122], ["N", 0.3333, 1.0, 0.122], ["N", 0.1667, 0.1667, 0.122], ["N", 0.3333, 0.5, 0.122], ["N", 0.5, 0.8333, 0.122], ["N", 0.5, 0.3333, 0.122], ["N", 0.6667, 0.6667, 0.122], ["N", 0.8333, 1.0, 0.122], ["N", 0.6667, 0.1667, 0.122], ["N", 0.8333, 0.5, 0.122], ["N", 0.0, 0.8333, 0.122], ["N", 1.0, 0.3333, 0.122], ["Ga", 0.1667, 0.6667, 0.1629], ["Ga", 0.3333, 1.0, 0.1629], ["Ga", 0.1667, 0.1667, 0.1629], ["Ga", 0.3333, 0.5, 0.1629], ["Ga", 0.5, 0.8333, 0.1629], ["Ga", 0.5, 0.3333, 0.1629], ["Ga", 0.6667, 0.6667, 0.1629], ["Ga", 0.8333, 1.0, 0.1629], ["Ga", 0.6667, 0.1667, 0.1629], ["Ga", 0.8333, 0.5, 0.1629], ["Ga", 0.0, 0.8333, 0.1629], ["Ga", 1.0, 0.3333, 0.1629], ["N", 0.0, 0.5, 0.1763], ["N", 0.1667, 0.8333, 0.1763], ["N", 0.0, 0.0, 0.1763], ["N", 0.1667, 0.3333, 0.1763], ["N", 0.3333, 0.6667, 0.1763], ["N", 0.3333, 0.1667, 0.1763], ["N", 0.5, 0.5, 0.1763], ["N", 0.6667, 0.8333, 0.1763], ["N", 0.5, 0.0, 0.1763], ["N", 0.6667, 0.3333, 0.1763], ["N", 0.8333, 0.6667, 0.1763], ["N", 0.8333, 0.1667, 0.1763], ["Ga", 0.0, 0.5, 0.2173], ["Ga", 0.1667, 0.8333, 0.2173], ["Ga", 0.0, 0.0, 0.2173], ["Ga", 0.1667, 0.3333, 0.2173], ["Ga", 0.3333, 0.6667, 0.2173], ["Ga", 0.3333, 0.1667, 0.2173], ["Ga", 0.5, 0.5, 0.2173], ["Ga", 0.6667, 0.8333, 0.2173], ["Ga", 0.5, 0.0, 0.2173], ["Ga", 0.6667, 0.3333, 0.2173], ["Ga", 0.8333, 0.6667, 0.2173], ["Ga", 0.8333, 0.1667, 0.2173], ["N", 0.1667, 0.6667, 0.2306], ["N", 0.3333, 1.0, 0.2306], ["N", 0.1667, 0.1667, 0.2306], ["N", 0.3333, 0.5, 0.2306], ["N", 0.5, 0.8333, 0.2306], ["N", 0.5, 0.3333, 0.2306], ["N", 0.6667, 0.6667, 0.2306], ["N", 0.8333, 1.0, 0.2306], ["N", 0.6667, 0.1667, 0.2306], ["N", 0.8333, 0.5, 0.2306], ["N", 0.0, 0.8333, 0.2306], ["N", 1.0, 0.3333, 0.2306], ["H", 0.3333, 1.0, 0.252], ["H", 0.1667, 0.1667, 0.252], ["H", 0.3333, 0.5, 0.252], ["H", 0.5, 0.8333, 0.252], ["H", 0.6667, 0.6667, 0.252], ["H", 0.6667, 0.1667, 0.252], ["H", 0.8333, 0.5, 0.252], ["H", 0.0, 0.8333, 0.252], ["H", 1.0, 0.3333, 0.252], ["Al", 0.2859, 0.048, 0.8693], ["Al", 0.8732, 0.8245, 0.7826], ["O", 0.1156, 0.3175, 0.7212], ["O", 0.3408, 0.9469, 0.6683], ["O", 0.1393, 0.3318, 0.9561], ["O", 0.926, 0.9088, 0.8163], ["O", 0.0175, 0.52, 0.8662], ["O", 0.2125, 0.0044, 0.7944], ["O", 0.4371, 0.0722, 0.8525], ["O", 0.2926, 0.7629, 0.7739], ["Ge", 0.0831, 0.8981, 0.8192], ["Ge", 0.5825, 0.2139, 0.841], ["O", 0.523, 0.3218, 0.8267], ["O", 0.7402, 0.9783, 0.8261], ["O", 0.1931, 0.469, 0.7729], ["O", 0.4605, 0.1374, 0.714], ["O", 0.7209, 0.3234, 0.868], ["O", 0.5021, 0.9988, 0.9621], ["O", 0.5965, 0.8866, 0.6771], ["Ge", 0.151, 0.0762, 0.7691], ["O", 0.8591, 0.8644, 0.672], ["Al", 0.4409, 0.254, 0.7349], ["O", 0.8017, 0.5885, 0.8838], ["O", 0.6641, 0.6979, 0.8239], ["O", 0.8353, 0.4872, 0.7688], ["O", 0.1745, 0.7983, 0.6259], ["Ge", 0.3721, 0.9678, 0.7038], ["O", 0.0798, 0.0484, 0.6274], ["O", 0.1088, 0.5854, 0.7292], ["Ge", 0.1846, 0.4794, 0.736], ["Ge", 0.9658, 0.3199, 0.9465], ["O", 0.8761, 0.684, 0.6253], ["O", 0.2967, 0.6354, 0.624], ["O", 0.2321, 0.1363, 0.7365], ["O", 0.6293, 0.8337, 0.9628], ["O", 0.0193, 0.8067, 0.9137], ["Al", 0.2246, 0.2401, 0.6433], ["O", 0.2649, 0.196, 0.8633], ["O", 0.5407, 0.5269, 0.6218], ["Ge", 0.1617, 0.952, 0.929], ["O", 0.1727, 0.3902, 0.8849], ["O", 0.5855, 0.4109, 0.6719], ["O", 0.2917, 0.0098, 0.9042], ["O", 0.0693, 0.4119, 0.6659], ["Ge", 0.9342, 0.5718, 0.7984], ["O", 0.1502, 0.8989, 0.8506], ["O", 0.9095, 0.2411, 0.8552], ["Ge", 0.8522, 0.5033, 0.8612], ["O", 0.8289, 0.2253, 0.6209], ["O", 0.4457, 0.4974, 0.8599], ["O", 0.3836, 0.3517, 0.7126], ["Ge", 0.2462, 0.5198, 0.6537], ["O", 0.2072, 0.8428, 0.7202], ["O", 0.1571, 0.1472, 0.6769], ["O", 0.3368, 0.6865, 0.962], ["O", 0.8209, 0.5304, 0.8269], ["Ge", 0.5429, 0.4878, 0.6988], ["Al", 0.7985, 0.2269, 0.8857], ["Al", 0.0493, 0.6836, 0.7089], ["O", 0.8528, 0.1631, 0.963], ["O", 0.979, 0.4674, 0.9619], ["Al", 0.0022, 0.0155, 0.6609], ["O", 0.3619, 0.3643, 0.9134], ["O", 0.717, 0.8678, 0.6237], ["O", 0.6947, 0.2026, 0.8163], ["Ge", 0.078, 0.4041, 0.8579], ["O", 0.3249, 0.6868, 0.6726], ["O", 0.6198, 0.4462, 0.7285], ["Ge", 0.0023, 0.6527, 0.6389], ["O", 0.3834, 0.6731, 0.8211], ["O", 0.653, 0.0714, 0.8788], ["O", 0.1716, 0.4022, 0.8292], ["O", 0.4724, 0.8289, 0.9134], ["O", 0.4711, 0.9249, 0.6231], ["O", 0.35, 0.6222, 0.727], ["Ge", 0.4799, 0.5945, 0.829], ["Al", 0.4742, 0.743, 0.6988], ["O", 0.0756, 0.5603, 0.8083], ["Ge", 0.2493, 0.2674, 0.9403], ["Al", 0.2907, 0.7526, 0.7391], ["Ge", 0.3339, 0.8195, 0.6447], ["O", 0.6489, 0.3293, 0.6231], ["O", 0.3182, 0.4143, 0.6601], ["Ge", 0.7747, 0.5738, 0.7464], ["O", 0.4629, 0.2568, 0.7704], ["O", 0.9984, 0.5091, 0.6229], ["Al", 0.1224, 0.3253, 0.7967], ["O", 0.9116, 0.91, 0.9644], ["O", 0.1283, 0.0951, 0.9321], ["Ge", 0.6235, 0.9171, 0.8936], ["O", 0.7399, 0.6875, 0.7648], ["O", 0.3561, 0.2879, 0.9688], ["O", 0.9003, 0.1045, 0.6604], ["O", 0.7757, 0.9945, 0.9156], ["Ge", 0.965, 0.2711, 0.6432], ["O", 0.045, 0.6678, 0.6733], ["O", 0.3655, 0.239, 0.626], ["Ge", 0.7342, 0.9031, 0.6587], ["Ge", 0.7579, 0.8491, 0.8445], ["Ge", 0.4715, 0.8403, 0.9495], ["Ge", 0.312, 0.3566, 0.8781], ["Ge", 0.8642, 0.7568, 0.897], ["O", 0.7393, 0.7375, 0.9215], ["Ge", 0.822, 0.1554, 0.822], ["O", 0.2182, 0.237, 0.7895], ["O", 0.6677, 0.4994, 0.9766], ["O", 0.5647, 0.649, 0.6947], ["Ge", 0.7823, 0.8869, 0.9417], ["O", 0.8936, 0.6607, 0.7205], ["O", 0.1936, 0.9045, 0.9613], ["Al", 0.2033, 0.2341, 0.7096], ["O", 0.8867, 0.8706, 0.8691], ["O", 0.9142, 0.3112, 0.912], ["O", 0.1236, 0.3029, 0.623], ["O", 0.6152, 0.8004, 0.8686], ["Al", 0.251, 0.6311, 0.797], ["O", 0.4455, 0.8704, 0.7186], ["O", 0.9771, 0.9708, 0.7615], ["O", 0.4382, 0.4825, 0.7991], ["Ge", 0.4197, 0.3189, 0.799], ["O", 0.9436, 0.2171, 0.7956], ["O", 0.9913, 0.7533, 0.7931], ["Ge", 0.5426, 0.3858, 0.6367]]}, "structure_after_r2scan": {"lattice_angstrom": [[9.567, 5.524, 0.0], [-9.567, 5.524, 0.0], [0.0, 0.0, 47.818]], "sites_fractional": [["Ga", 0.0003, 0.5012, 0.5851], ["Ga", 0.1716, 0.8336, 0.5868], ["Ga", 0.0112, 0.0061, 0.5899], ["Ga", 0.1634, 0.3318, 0.5841], ["Ga", 0.3334, 0.6629, 0.5856], ["Ga", 0.3421, 0.1762, 0.5868], ["Ga", 0.5087, 0.5069, 0.5848], ["Ga", 0.6744, 0.8385, 0.5873], ["Ga", 0.4996, 0.9922, 0.5878], ["Ga", 0.6703, 0.3322, 0.5858], ["Ga", 0.8376, 0.6679, 0.5879], ["Ga", 0.8338, 0.1703, 0.5853], ["N", 0.1704, 0.6688, 0.5724], ["N", 0.3365, 0.0041, 0.5752], ["N", 0.1727, 0.1691, 0.5734], ["N", 0.3346, 0.4977, 0.5734], ["N", 0.503, 0.8283, 0.5731], ["N", 0.5048, 0.337, 0.5721], ["N", 0.6765, 0.6745, 0.5731], ["N", 0.8444, 0.0069, 0.5744], ["N", 0.6621, 0.1605, 0.5732], ["N", 0.8341, 0.5012, 0.5726], ["N", 0.0064, 0.8385, 0.5748], ["N", 0.0016, 0.3366, 0.5717], ["Ga", 0.167, 0.6671, 0.532], ["Ga", 0.334, 0.0008, 0.5331], ["Ga", 0.167, 0.1659, 0.5325], ["Ga", 0.3337, 0.4999, 0.5322], ["Ga", 0.5009, 0.8328, 0.5325], ["Ga", 0.5005, 0.3335, 0.532], ["Ga", 0.669, 0.6686, 0.5325], ["Ga", 0.8355, 0.0009, 0.5331], ["Ga", 0.6654, 0.1656, 0.5325], ["Ga", 0.833, 0.5005, 0.5323], ["Ga", 0.0006, 0.8344, 0.5334], ["Ga", 0.9999, 0.334, 0.5316], ["N", 0.0, 0.5, 0.5191], ["N", 0.1667, 0.8333, 0.5191], ["N", 0.0, 0.0, 0.5191], ["N", 0.1667, 0.3333, 0.5191], ["N", 0.3333, 0.6667, 0.5191], ["N", 0.3333, 0.1667, 0.5191], ["N", 0.5, 0.5, 0.5191], ["N", 0.6667, 0.8333, 0.5191], ["N", 0.5, 0.0, 0.5191], ["N", 0.6667, 0.3333, 0.5191], ["N", 0.8333, 0.6667, 0.5191], ["N", 0.8333, 0.1667, 0.5191], ["Ga", 0.0, 0.5, 0.4781], ["Ga", 0.1667, 0.8333, 0.4781], ["Ga", 0.0, 0.0, 0.4781], ["Ga", 0.1667, 0.3333, 0.4781], ["Ga", 0.3333, 0.6667, 0.4781], ["Ga", 0.3333, 0.1667, 0.4781], ["Ga", 0.5, 0.5, 0.4781], ["Ga", 0.6667, 0.8333, 0.4781], ["Ga", 0.5, 0.0, 0.4781], ["Ga", 0.6667, 0.3333, 0.4781], ["Ga", 0.8333, 0.6667, 0.4781], ["Ga", 0.8333, 0.1667, 0.4781], ["N", 0.1667, 0.6667, 0.4647], ["N", 0.3333, 1.0, 0.4647], ["N", 0.1667, 0.1667, 0.4647], ["N", 0.3333, 0.5, 0.4647], ["N", 0.5, 0.8333, 0.4647], ["N", 0.5, 0.3333, 0.4647], ["N", 0.6667, 0.6667, 0.4647], ["N", 0.8333, 1.0, 0.4647], ["N", 0.6667, 0.1667, 0.4647], ["N", 0.8333, 0.5, 0.4647], ["N", 0.0, 0.8333, 0.4647], ["N", 1.0, 0.3333, 0.4647], ["Ga", 0.1667, 0.6667, 0.4238], ["Ga", 0.3333, 1.0, 0.4238], ["Ga", 0.1667, 0.1667, 0.4238], ["Ga", 0.3333, 0.5, 0.4238], ["Ga", 0.5, 0.8333, 0.4238], ["Ga", 0.5, 0.3333, 0.4238], ["Ga", 0.6667, 0.6667, 0.4238], ["Ga", 0.8333, 1.0, 0.4238], ["Ga", 0.6667, 0.1667, 0.4238], ["Ga", 0.8333, 0.5, 0.4238], ["Ga", 0.0, 0.8333, 0.4238], ["Ga", 1.0, 0.3333, 0.4238], ["N", 0.0, 0.5, 0.4104], ["N", 0.1667, 0.8333, 0.4104], ["N", 0.0, 0.0, 0.4104], ["N", 0.1667, 0.3333, 0.4104], ["N", 0.3333, 0.6667, 0.4104], ["N", 0.3333, 0.1667, 0.4104], ["N", 0.5, 0.5, 0.4104], ["N", 0.6667, 0.8333, 0.4104], ["N", 0.5, 0.0, 0.4104], ["N", 0.6667, 0.3333, 0.4104], ["N", 0.8333, 0.6667, 0.4104], ["N", 0.8333, 0.1667, 0.4104], ["Ga", 0.0, 0.5, 0.3695], ["Ga", 0.1667, 0.8333, 0.3695], ["Ga", 0.0, 0.0, 0.3695], ["Ga", 0.1667, 0.3333, 0.3695], ["Ga", 0.3333, 0.6667, 0.3695], ["Ga", 0.3333, 0.1667, 0.3695], ["Ga", 0.5, 0.5, 0.3695], ["Ga", 0.6667, 0.8333, 0.3695], ["Ga", 0.5, 0.0, 0.3695], ["Ga", 0.6667, 0.3333, 0.3695], ["Ga", 0.8333, 0.6667, 0.3695], ["Ga", 0.8333, 0.1667, 0.3695], ["N", 0.1667, 0.6667, 0.3561], ["N", 0.3333, 1.0, 0.3561], ["N", 0.1667, 0.1667, 0.3561], ["N", 0.3333, 0.5, 0.3561], ["N", 0.5, 0.8333, 0.3561], ["N", 0.5, 0.3333, 0.3561], ["N", 0.6667, 0.6667, 0.3561], ["N", 0.8333, 1.0, 0.3561], ["N", 0.6667, 0.1667, 0.3561], ["N", 0.8333, 0.5, 0.3561], ["N", 0.0, 0.8333, 0.3561], ["N", 1.0, 0.3333, 0.3561], ["H", 0.3333, 1.0, 0.3348], ["H", 0.1667, 0.1667, 0.3348], ["H", 0.3333, 0.5, 0.3348], ["H", 0.5, 0.8333, 0.3348], ["H", 0.6667, 0.6667, 0.3348], ["H", 0.6667, 0.1667, 0.3348], ["H", 0.8333, 0.5, 0.3348], ["H", 0.0, 0.8333, 0.3348], ["H", 1.0, 0.3333, 0.3348], ["Ga", 0.0, 0.497, 0.9998], ["Ga", 0.1633, 0.8374, 0.998], ["Ga", 0.9813, 0.9848, 0.9998], ["Ga", 0.1637, 0.3285, 0.9988], ["Ga", 0.3298, 0.6638, 0.0006], ["Ga", 0.3272, 0.1681, 0.0006], ["Ga", 0.5108, 0.4907, 0.9985], ["Ga", 0.6578, 0.833, 0.0033], ["Ga", 0.4967, 0.004, 0.0002], ["Ga", 0.6658, 0.3507, 0.0007], ["Ga", 0.8133, 0.6485, 0.0], ["Ga", 0.8305, 0.1672, 0.001], ["N", 0.1641, 0.6687, 0.0121], ["N", 0.3294, 0.002, 0.0132], ["N", 0.1517, 0.1557, 0.012], ["N", 0.3357, 0.4945, 0.0107], ["N", 0.493, 0.8348, 0.0146], ["N", 0.4927, 0.325, 0.0161], ["N", 0.6602, 0.6695, 0.0146], ["N", 0.825, 0.999, 0.0145], ["N", 0.665, 0.175, 0.0118], ["N", 0.8403, 0.4999, 0.015], ["N", 0.9895, 0.8215, 0.0123], ["N", 0.0026, 0.3323, 0.0138], ["Ga", 0.1658, 0.6675, 0.0534], ["Ga", 0.3328, 0.0005, 0.0539], ["Ga", 0.1643, 0.1652, 0.0536], ["Ga", 0.3345, 0.4989, 0.053], ["Ga", 0.4988, 0.8337, 0.0548], ["Ga", 0.4994, 0.3326, 0.0554], ["Ga", 0.666, 0.6667, 0.0547], ["Ga", 0.8329, 0.0002, 0.0548], ["Ga", 0.6662, 0.1684, 0.0535], ["Ga", 0.8347, 0.5002, 0.0549], ["Ga", 0.9987, 0.8309, 0.0534], ["Ga", 0.0009, 0.3337, 0.0542], ["N", 0.0, 0.5, 0.0677], ["N", 0.1667, 0.8333, 0.0677], ["N", 0.0, 0.0, 0.0677], ["N", 0.1667, 0.3333, 0.0677], ["N", 0.3333, 0.6667, 0.0677], ["N", 0.3333, 0.1667, 0.0677], ["N", 0.5, 0.5, 0.0677], ["N", 0.6667, 0.8333, 0.0677], ["N", 0.5, 0.0, 0.0677], ["N", 0.6667, 0.3333, 0.0677], ["N", 0.8333, 0.6667, 0.0677], ["N", 0.8333, 0.1667, 0.0677], ["Ga", 0.0, 0.5, 0.1086], ["Ga", 0.1667, 0.8333, 0.1086], ["Ga", 0.0, 0.0, 0.1086], ["Ga", 0.1667, 0.3333, 0.1086], ["Ga", 0.3333, 0.6667, 0.1086], ["Ga", 0.3333, 0.1667, 0.1086], ["Ga", 0.5, 0.5, 0.1086], ["Ga", 0.6667, 0.8333, 0.1086], ["Ga", 0.5, 0.0, 0.1086], ["Ga", 0.6667, 0.3333, 0.1086], ["Ga", 0.8333, 0.6667, 0.1086], ["Ga", 0.8333, 0.1667, 0.1086], ["N", 0.1667, 0.6667, 0.122], ["N", 0.3333, 1.0, 0.122], ["N", 0.1667, 0.1667, 0.122], ["N", 0.3333, 0.5, 0.122], ["N", 0.5, 0.8333, 0.122], ["N", 0.5, 0.3333, 0.122], ["N", 0.6667, 0.6667, 0.122], ["N", 0.8333, 1.0, 0.122], ["N", 0.6667, 0.1667, 0.122], ["N", 0.8333, 0.5, 0.122], ["N", 0.0, 0.8333, 0.122], ["N", 1.0, 0.3333, 0.122], ["Ga", 0.1667, 0.6667, 0.1629], ["Ga", 0.3333, 1.0, 0.1629], ["Ga", 0.1667, 0.1667, 0.1629], ["Ga", 0.3333, 0.5, 0.1629], ["Ga", 0.5, 0.8333, 0.1629], ["Ga", 0.5, 0.3333, 0.1629], ["Ga", 0.6667, 0.6667, 0.1629], ["Ga", 0.8333, 1.0, 0.1629], ["Ga", 0.6667, 0.1667, 0.1629], ["Ga", 0.8333, 0.5, 0.1629], ["Ga", 0.0, 0.8333, 0.1629], ["Ga", 1.0, 0.3333, 0.1629], ["N", 0.0, 0.5, 0.1763], ["N", 0.1667, 0.8333, 0.1763], ["N", 0.0, 0.0, 0.1763], ["N", 0.1667, 0.3333, 0.1763], ["N", 0.3333, 0.6667, 0.1763], ["N", 0.3333, 0.1667, 0.1763], ["N", 0.5, 0.5, 0.1763], ["N", 0.6667, 0.8333, 0.1763], ["N", 0.5, 0.0, 0.1763], ["N", 0.6667, 0.3333, 0.1763], ["N", 0.8333, 0.6667, 0.1763], ["N", 0.8333, 0.1667, 0.1763], ["Ga", 0.0, 0.5, 0.2173], ["Ga", 0.1667, 0.8333, 0.2173], ["Ga", 0.0, 0.0, 0.2173], ["Ga", 0.1667, 0.3333, 0.2173], ["Ga", 0.3333, 0.6667, 0.2173], ["Ga", 0.3333, 0.1667, 0.2173], ["Ga", 0.5, 0.5, 0.2173], ["Ga", 0.6667, 0.8333, 0.2173], ["Ga", 0.5, 0.0, 0.2173], ["Ga", 0.6667, 0.3333, 0.2173], ["Ga", 0.8333, 0.6667, 0.2173], ["Ga", 0.8333, 0.1667, 0.2173], ["N", 0.1667, 0.6667, 0.2306], ["N", 0.3333, 1.0, 0.2306], ["N", 0.1667, 0.1667, 0.2306], ["N", 0.3333, 0.5, 0.2306], ["N", 0.5, 0.8333, 0.2306], ["N", 0.5, 0.3333, 0.2306], ["N", 0.6667, 0.6667, 0.2306], ["N", 0.8333, 1.0, 0.2306], ["N", 0.6667, 0.1667, 0.2306], ["N", 0.8333, 0.5, 0.2306], ["N", 0.0, 0.8333, 0.2306], ["N", 1.0, 0.3333, 0.2306], ["H", 0.3333, 1.0, 0.252], ["H", 0.1667, 0.1667, 0.252], ["H", 0.3333, 0.5, 0.252], ["H", 0.5, 0.8333, 0.252], ["H", 0.6667, 0.6667, 0.252], ["H", 0.6667, 0.1667, 0.252], ["H", 0.8333, 0.5, 0.252], ["H", 0.0, 0.8333, 0.252], ["H", 1.0, 0.3333, 0.252], ["Al", 0.2846, 0.036, 0.8694], ["Al", 0.8692, 0.8151, 0.7832], ["O", 0.1134, 0.308, 0.7228], ["O", 0.3394, 0.9394, 0.6693], ["O", 0.1368, 0.3216, 0.9562], ["O", 0.9226, 0.8984, 0.8173], ["O", 0.0149, 0.5052, 0.8669], ["O", 0.2087, 0.9941, 0.7948], ["O", 0.4347, 0.0594, 0.8523], ["O", 0.2908, 0.7543, 0.7747], ["Ge", 0.08, 0.8872, 0.8196], ["Ge", 0.5801, 0.2021, 0.841], ["O", 0.5213, 0.311, 0.8269], ["O", 0.7374, 0.9667, 0.8282], ["O", 0.19, 0.4606, 0.7738], ["O", 0.4603, 0.1298, 0.715], ["O", 0.7171, 0.3092, 0.8683], ["O", 0.5003, 0.9888, 0.962], ["O", 0.5937, 0.8801, 0.6777], ["Ge", 0.1482, 0.0671, 0.7696], ["O", 0.8569, 0.862, 0.6727], ["Al", 0.4413, 0.2483, 0.7353], ["O", 0.8025, 0.5697, 0.8868], ["O", 0.6605, 0.6861, 0.8242], ["O", 0.8263, 0.4758, 0.77], ["O", 0.1752, 0.7964, 0.6265], ["Ge", 0.3715, 0.9604, 0.7047], ["O", 0.0783, 0.0488, 0.6278], ["O", 0.1061, 0.5774, 0.7301], ["Ge", 0.1821, 0.4717, 0.7368], ["Ge", 0.9649, 0.3138, 0.9465], ["O", 0.8765, 0.6809, 0.6258], ["O", 0.3007, 0.6367, 0.6247], ["O", 0.2297, 0.1273, 0.737], ["O", 0.6281, 0.8246, 0.9632], ["O", 0.0181, 0.7943, 0.9153], ["Al", 0.2229, 0.2356, 0.6437], ["O", 0.2648, 0.1844, 0.8634], ["O", 0.5387, 0.5248, 0.6224], ["Ge", 0.1609, 0.9452, 0.929], ["O", 0.1676, 0.3711, 0.8859], ["O", 0.5779, 0.4009, 0.6723], ["O", 0.2908, 0.9976, 0.9043], ["O", 0.0693, 0.4095, 0.6666], ["Ge", 0.9291, 0.5612, 0.7992], ["O", 0.1485, 0.8871, 0.8509], ["O", 0.905, 0.2253, 0.8562], ["Ge", 0.8502, 0.4896, 0.8623], ["O", 0.8285, 0.2217, 0.6215], ["O", 0.4433, 0.4871, 0.8606], ["O", 0.3805, 0.3444, 0.7135], ["Ge", 0.2463, 0.5162, 0.6541], ["O", 0.2066, 0.8355, 0.7211], ["O", 0.1558, 0.142, 0.6774], ["O", 0.3348, 0.6772, 0.9625], ["O", 0.8196, 0.5218, 0.8283], ["Ge", 0.538, 0.4801, 0.6991], ["Al", 0.7929, 0.2116, 0.8864], ["Al", 0.0488, 0.6768, 0.7097], ["O", 0.8491, 0.1591, 0.9632], ["O", 0.9812, 0.4629, 0.9619], ["Al", 0.9997, 0.0124, 0.6612], ["O", 0.3625, 0.3552, 0.9137], ["O", 0.7158, 0.865, 0.6242], ["O", 0.6934, 0.1908, 0.8168], ["Ge", 0.0736, 0.3879, 0.8591], ["O", 0.3232, 0.6811, 0.6735], ["O", 0.6178, 0.4381, 0.7285], ["Ge", 0.0036, 0.6506, 0.6393], ["O", 0.3783, 0.662, 0.8224], ["O", 0.6452, 0.0575, 0.8802], ["O", 0.1673, 0.3898, 0.8301], ["O", 0.4703, 0.8121, 0.9138], ["O", 0.4725, 0.9291, 0.6239], ["O", 0.3475, 0.6143, 0.7279], ["Ge", 0.4768, 0.585, 0.8298], ["Al", 0.4716, 0.7362, 0.6994], ["O", 0.0715, 0.5512, 0.8089], ["Ge", 0.2459, 0.2569, 0.9401], ["Al", 0.2894, 0.7448, 0.7399], ["Ge", 0.3356, 0.8162, 0.6449], ["O", 0.6515, 0.3313, 0.6235], ["O", 0.3167, 0.4096, 0.6612], ["Ge", 0.771, 0.5646, 0.747], ["O", 0.4621, 0.2508, 0.7707], ["O", 0.0007, 0.5073, 0.6233], ["Al", 0.12, 0.3163, 0.7974], ["O", 0.9123, 0.908, 0.9648], ["O", 0.1247, 0.0869, 0.9301], ["Ge", 0.62, 0.9027, 0.8938], ["O", 0.7359, 0.6779, 0.7656], ["O", 0.3532, 0.2733, 0.9679], ["O", 0.9, 0.1035, 0.6613], ["O", 0.7737, 0.9813, 0.9155], ["Ge", 0.965, 0.2696, 0.6437], ["O", 0.0414, 0.6636, 0.6739], ["O", 0.3646, 0.2361, 0.6263], ["Ge", 0.7321, 0.8997, 0.6591], ["Ge", 0.7579, 0.8355, 0.8452], ["Ge", 0.4699, 0.8297, 0.9497], ["Ge", 0.311, 0.3442, 0.8785], ["Ge", 0.8622, 0.7401, 0.8984], ["O", 0.7385, 0.7236, 0.9229], ["Ge", 0.8195, 0.1424, 0.8226], ["O", 0.2154, 0.2271, 0.7902], ["O", 0.6666, 0.498, 0.9768], ["O", 0.5632, 0.643, 0.6961], ["Ge", 0.7807, 0.876, 0.942], ["O", 0.8943, 0.6539, 0.722], ["O", 0.1939, 0.9085, 0.9622], ["Al", 0.2005, 0.2257, 0.7103], ["O", 0.8841, 0.8488, 0.8697], ["O", 0.9108, 0.3019, 0.9121], ["O", 0.1256, 0.3046, 0.6237], ["O", 0.6153, 0.786, 0.8694], ["Al", 0.2477, 0.6232, 0.7979], ["O", 0.4447, 0.8635, 0.7196], ["O", 0.9737, 0.9625, 0.7625], ["O", 0.4337, 0.4719, 0.8001], ["Ge", 0.4173, 0.3096, 0.7995], ["O", 0.9417, 0.2051, 0.7964], ["O", 0.9865, 0.7426, 0.7939], ["Ge", 0.5408, 0.3828, 0.6368]]}, "definitions": "The barrier for holes is the channel's valence edge less the insulator's, and that for electrons is the insulator's conduction edge less the channel's. By our own rule, the glass's valence edge passes over one filled level for every 20 anions, which in oxides usually puts it 0.2 to 0.7 eV under the highest, and with nitrogen can put it further. Its conduction edge passes over up to as many empty levels that are spread over fewer than ten atoms.", "run_times": ["r²SCAN and HSE06 on the channel's crystal (4 atoms): 11 s on 16 vCPUs (Intel Xeon).", "melt, quench and vibrations of the glass with PET-MAD, 6 runs (114 atoms): 1,152 to 2,386 s each on 4 vCPUs (AMD EPYC, Intel Xeon).", "r²SCAN relaxation of the glass in the DFT code, 6 runs (114 atoms): 178 to 1,010 s each on 16 vCPUs (Intel Xeon).", "levels of the glass in the DFT code, once with HSE06 and twice with dielectric-dependent PBE0, 6 runs (114 atoms): 486 to 1,150 s each on 16 vCPUs (AMD EPYC, Intel Xeon).", "melt and quench of the insulator on the channel with PET-MAD, 10 runs (291 atoms): 1,001 to 6,511 s each on 16 vCPUs (AMD EPYC, Intel Xeon).", "r²SCAN relaxation of the stack in the DFT code, 10 runs (381 atoms): 354 to 952 s each on 16 vCPUs (AMD EPYC, Intel Xeon)."]}